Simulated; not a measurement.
{"formula": "MnCo3Pt4", "space_group": "Pmma", "property": "relaxed structure and formation energy", "method": {"name": "r²SCAN", "program": "our DFT code", "known_error": "On magnetic metals in our tests, it missed measured formation enthalpies by 0.08 eV per atom and volumes by 2% on average. Its competing phases and elements may have used any of our builds. Put on one zero, their energies agreed within 0.13 meV per atom in nine of ten, but about one magnetic run in fifty ended in another state."}, "notes": ["A learned potential took the relaxation's first steps, and DFT finished it. No distortion of lower symmetry was looked for, except any that an order of spins or orbitals brings, so the crystal may be unstable against one.", "The values with spin–orbit coupling rest on a further run, with no atom moved and the spins started along c. All the others leave it out. In our tests on six compounds, our DFT code and VASP differed by 0.01 eV per atom on average in the coupling's effect on the formation energy.", "The hull is built from a list of measured and predicted phases of these elements, in the same method. Most of those were relaxed by a learned potential and then loosely by DFT, which in a few left the potential's cell as it was.", "In our tests the cohesive energies of 22 transition metals missed by 0.4 eV per atom on average, and a compound carries its elements' errors in proportion.", "The states at the Fermi level are averaged over about 0.1 eV.", "A label such as Co1 counts that element's sites, in the structure's order.", "The formation energy is relative to antiferromagnetic δ-Mn (lower in r²SCAN than its usual form), ferromagnetic fcc Co (lower in r²SCAN than its usual form) and fcc Pt.", "Our list of phases has no other structure of this formula, so none was compared.", "r²SCAN puts the magnetic metals Cr, Fe and Co too low in energy beside many of their compounds, so one that has been made can seem unstable, most of all where that element is among its competing phases. In our tests, the formation energies of CoSb, Co₂P, Zr₂Co, HfCo₂, FeGe, FeSi and Cr₃Si lay about 0.1 to 0.2 eV per atom above measured ones, but those of Pt's alloys with Cr or Fe (CrPt₃, FePt, FePt₃ and Fe₃Pt) lay about as far below.", "r²SCAN can give a metal moments that are too large, or that the real one lacks, and can choose the wrong order."], "structure": {"cell": {"a": 8.743, "b": 5.401, "c": 4.634}, "sites": [["Mn", "2a", 0, 0, 0], ["Co", "2b", 0, 0.5, 0], ["Co", "2e", 0.25, 0, 0.3491], ["Co", "2f", 0.25, 0.5, 0.3333], ["Pt", "4h", 0, 0.2535, 0.5], ["Pt", "4k", 0.25, 0.253, 0.8489]], "relaxed_in": "r²SCAN", "before_relaxation": {"source": "a calculated one from the Alexandria database", "space_group": "Pmma", "cell": {"a": 8.761, "b": 5.422, "c": 4.649}, "sites": [["Mn", "2a", 0, 0, 0], ["Co", "2b", 0, 0.5, 0], ["Co", "2e", 0.25, 0, 0.3436], ["Co", "2f", 0.25, 0.5, 0.3338], ["Pt", "4h", 0, 0.2523, 0.5], ["Pt", "4k", 0.25, 0.2521, 0.85]]}}, "values": {"formation_energy_eV_per_atom": -0.255, "energy_above_hull_meV_per_atom": 61, "cohesive_energy_eV_per_atom": 5.27, "band_gap_eV": 0.0, "states_at_fermi_level_per_eV_per_atom": 0.54, "unenhanced_sommerfeld_coefficient_mJ_per_K2_per_mol_of_atoms": 1.27, "density_g_per_cm3": 15.36, "volume_Å3_per_atom": 13.68, "magnetic_order": "ferromagnetic", "kind_of_order_is_decided_in_this_method": true, "net_moment_μB_per_formula_unit": 11.09, "formation_energy_with_spin_orbit_eV_per_atom": -0.243, "band_gap_with_spin_orbit_eV": 0.0, "states_at_fermi_level_with_spin_orbit_per_eV_per_atom": 0.54, "dimensions_of_bonding": 3, "is_polar": false, "nearest_neighbours_Å": {"Co–Pt": 2.61, "Pt–Pt": 2.66, "Mn–Pt": 2.67}, "neighbours": {"Mn": "8 Pt (4 at 2.67 and 4 at 2.69 Å) and 4 Co (2 at 2.70 and 2 at 2.72 Å) [cuboctahedron]", "Co1": "8 Pt (4 at 2.65 and 4 at 2.67 Å), 2 Co at 2.68 Å and 2 Mn at 2.70 Å [cuboctahedron]", "Co2": "8 Pt (4 at 2.67 and 4 at 2.69 Å), 2 Co at 2.70 Å and 2 Mn at 2.72 Å [anticuboctahedron]", "Co3": "8 Pt (2 at 2.61, 4 at 2.67 and 2 at 2.74 Å) and 4 Co (2 at 2.68 and 2 at 2.70 Å) [anticuboctahedron]", "Pt1": "4 Pt (1 at 2.66, 2 at 2.72 and 1 at 2.74 Å), 6 Co at 2.67 Å and 2 Mn at 2.69 Å [cuboctahedron]", "Pt2": "6 Co at 2.61 to 2.74 Å, 4 Pt (1 at 2.67, 2 at 2.72 and 1 at 2.73 Å) and 2 Mn at 2.67 Å [anticuboctahedron]"}, "lowest_mixture_of_other_formulas": [{"formula": "Co3Pt", "space_group": "P6_3/mmc", "share_of_atoms": 0.5, "formation_energy_eV_per_atom": -0.117, "structure_is_from": "the Materials Project"}, {"formula": "MnPt3", "space_group": "Pm-3m", "share_of_atoms": 0.5, "formation_energy_eV_per_atom": -0.515, "structure_is_from": "the Materials Project"}], "energy_above_that_mixture_meV_per_atom": 61}, "run_times": {"relaxation_and_ground_state": ["The learned potential PET-OMat, first guess at the structure, which DFT may not use (16 atoms): 8 s on 4 vCPUs (AMD EPYC).", "Our DFT code, r²SCAN single point (16 atoms, 48 k-points, spin-polarised): 32 s on 4 vCPUs (Intel Xeon).", "Our DFT code, r²SCAN single point, 46 runs (spin-polarised): from 16 s (16 atoms, 180 k-points, light settings) to 3.2 min (32 atoms, 90 k-points, light settings) on 16 vCPUs, summing to 57 min.", "Our DFT code, r²SCAN relaxation, 3 runs (spin-polarised): from 55 s (16 atoms, 180 k-points, 6 steps) to 2.0 min (32 atoms, 90 k-points, 5 steps) on 16 vCPUs (Intel Xeon), summing to 4.3 min.", "Our DFT code, r²SCAN single point with band energies (16 atoms, 448 k-points, bands at 205 k-points, spin-polarised): 2.0 min on 16 vCPUs (Intel Xeon).", "Our DFT code, r²SCAN single point with density of states (16 atoms, 108 k-points, 864-point k-mesh for the density of states, spin-polarised): 56 s on 16 vCPUs (Intel Xeon).", "Our DFT code, r²SCAN+SOC single point with density of states (16 atoms, 108 k-points, 864-point k-mesh for the density of states): 3.4 min on 16 vCPUs (Intel Xeon).", "Together these used 18 vCPU-hours."]}}